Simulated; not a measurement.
{"formula": "La2Au3Ga2", "space_group": "Cmcm", "property": "plasma frequency and Fermi velocity", "method": {"name": "r²SCAN", "program": "The DFT code and BoltzTraP2 26.3.1", "known_error": "In our tests on 28 metals, its plasma frequencies missed the measured ones by 13% in the median and were mostly too high, most of all in the magnets Fe and FeSn, at 1.7 and 2.6 times the measured."}, "notes": ["BoltzTraP2 interpolated the bands from 846 irreducible k-points. The sums over the Fermi surface are at 300 K, without spin–orbit coupling. The plasma frequency is Drude's, unscreened. All electrons are taken to have one mean free path λ, which isn't calculated. Correlations that make electrons heavier are left out."], "values": {"plasma_frequency_eV": 3.15, "rms_fermi_velocity_1e5_m_per_s": 3.74, "resistivity_times_mean_free_path_1e-16_ohm_m2": 20.2, "lowest_plasma_frequency_eV": 2.71, "highest_plasma_frequency_eV": 3.76, "resistivity_times_mean_free_path_along_best_axis_1e-16_ohm_m2": 14.5, "resistivity_times_mean_free_path_along_worst_axis_1e-16_ohm_m2": 28.0}, "structure": {"cell": {"a": 4.324, "b": 20.191, "c": 7.29}, "sites": [["La", "4c", 0, 0.0587, 0.25], ["La", "4c", 0, 0.8417, 0.25], ["Au", "4c", 0, 0.2219, 0.25], ["Au", "8f", 0, 0.4355, 0.0557], ["Ga", "8f", 0, 0.3094, 0.5594]], "relaxed_in": "r²SCAN", "starting_structure": "a calculated one from the Alexandria database"}, "ground_state": {"method": "r²SCAN", "program": "dft", "energy_above_hull_meV_per_atom": 59, "magnetic_order": "none"}, "notes_on_the_results": {"notes": ["The plasma frequency is 3.76 eV along a, 2.87 along b and 2.71 along c, with a root mean square of 3.15. On their own k-mesh, these sums have 0.62 states per eV and atom at the Fermi level.", "The resistivity times λ is 14.5 × 10⁻¹⁶ Ω m² along a, 22.8 along b and 28.0 along c, with a harmonic mean of 20.2."]}, "run_times": {"this_property": ["r²SCAN single point with band energies, 7 runs (14 atoms, 162 k-points): from 17 s (bands at 342 k-points) to 67 s (bands at 320 k-points) on 16 vCPUs, summing to 3.9 min.", "BoltzTraP2, band interpolation and Boltzmann transport, 4 runs (14 atoms, 9 bands): from 2 s (62 irreducible k-points) to 6 s (846 irreducible k-points) on 4 vCPUs (Intel Xeon), summing to 15 s.", "Together these used 64 vCPU-minutes."]}}